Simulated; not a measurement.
{"formula": "Sr2PtZn7", "space_group": "P-4m2", "property": "relaxed structure and formation energy", "method": {"name": "r²SCAN", "program": "dft", "known_error": "On alloys and other crystals with few anions or none in our tests, it missed measured formation enthalpies by 0.05 eV per atom and volumes by 1.5% on average. Its competing phases and elements may have used any of our builds. Put on one zero, their energies agreed within 0.13 meV per atom in nine of ten, but about one magnetic run in fifty ended in another state."}, "notes": ["The values with spin–orbit coupling rest on a further run, with no atom moved. All the others leave it out.", "The hull is built from a list of measured and predicted phases of these elements, in the same method. Most of those were relaxed by a learned potential and then loosely by DFT, which in a few left the potential's cell as it was.", "In our tests the cohesive energies of 22 transition metals missed by 0.4 eV per atom on average, and a compound carries its elements' errors in proportion.", "The states at the Fermi level are averaged over about 0.1 eV.", "A label such as Zn1 counts that element's sites, in the structure's order.", "The formation energy is relative to fcc Sr (ferromagnetic in r²SCAN, unlike the real metal; the moments lower that metal by about 8 meV per Sr atom), fcc Pt and hcp Zn.", "Our list of phases has no other structure of this formula, so none was compared."], "structure": {"cell": {"a": 4.298, "c": 10.719}, "sites": [["Sr", "2g", 0, 0.5, 0.2467], ["Pt", "1a", 0, 0, 0], ["Zn", "1b", 0.5, 0.5, 0], ["Zn", "1c", 0.5, 0.5, 0.5], ["Zn", "1d", 0, 0, 0.5], ["Zn", "2g", 0, 0.5, 0.6294], ["Zn", "2g", 0, 0.5, 0.8712]], "relaxed_in": "r²SCAN", "before_relaxation": {"source": "a calculated one from the Alexandria database", "space_group": "P-4m2", "cell": {"a": 4.212, "c": 11.493}, "sites": [["Sr", "2g", 0, 0.5, 0.2465], ["Pt", "1a", 0, 0, 0], ["Zn", "1b", 0.5, 0.5, 0], ["Zn", "1c", 0.5, 0.5, 0.5], ["Zn", "1d", 0, 0, 0.5], ["Zn", "2g", 0, 0.5, 0.6382], ["Zn", "2g", 0, 0.5, 0.8668]]}}, "values": {"formation_energy_eV_per_atom": -0.35, "energy_above_hull_meV_per_atom": 58, "cohesive_energy_eV_per_atom": 2.31, "band_gap_eV": 0.0, "states_at_fermi_level_per_eV_per_atom": 0.45, "unenhanced_sommerfeld_coefficient_mJ_per_K2_per_mol_of_atoms": 1.05, "density_g_per_cm3": 6.94, "volume_Å3_per_atom": 19.8, "magnetic_order": "none", "formation_energy_with_spin_orbit_eV_per_atom": -0.342, "band_gap_with_spin_orbit_eV": 0.0, "states_at_fermi_level_with_spin_orbit_per_eV_per_atom": 0.45, "dimensions_of_bonding": 3, "is_polar": false, "nearest_neighbours_Å": {"Pt–Zn": 2.55, "Zn–Zn": 2.55, "Sr–Zn": 3.29}, "neighbours": {"Sr": "14 Zn at 3.29 to 3.46 Å and 2 Pt at 3.41 Å", "Pt": "8 Zn (4 at 2.55 and 4 at 3.04 Å) and 4 Sr at 3.41 Å [distorted cuboctahedron]", "Zn1": "4 Zn at 2.55 Å, 4 Pt at 3.04 Å and 4 Sr at 3.41 Å [distorted cuboctahedron]", "Zn2 and Zn3": "8 Zn (4 at 2.56 and 4 at 3.04 Å) and 4 Sr at 3.46 Å [distorted cuboctahedron]", "Zn4": "5 Zn (4 at 2.56 and 1 at 2.59 Å) and 4 Sr at 3.32 Å", "Zn5": "2 Pt at 2.55 Å, 3 Zn (2 at 2.55 and 1 at 2.59 Å) and 4 Sr at 3.29 Å"}, "lowest_mixture_of_other_formulas": [{"formula": "SrZn5", "space_group": "Pnma", "share_of_atoms": 0.6, "formation_energy_eV_per_atom": -0.26, "structure_is_from": "the Materials Project"}, {"formula": "SrPtZn2", "space_group": "Pnma", "share_of_atoms": 0.4, "formation_energy_eV_per_atom": -0.632, "structure_is_by_analogy": true}], "energy_above_that_mixture_meV_per_atom": 58}, "notes_on_the_results": {"notes": ["DFT reaches this structure both by itself and after a learned potential has taken the relaxation's first steps. No distortion of lower symmetry was looked for, except any that an order of spins or orbitals brings, so the crystal may be unstable against one.", "No lower state came from starting with parallel spins."]}, "run_times": {"relaxation_and_ground_state": ["The learned potential PET-MAD, first guess at the structure, which DFT may not use (10 atoms): 14 s on 4 vCPUs (AMD EPYC).", "r²SCAN single point, 6 runs (10 atoms): from 11 s (50 k-points, spin-polarised) to 24 s (192 k-points, spin-polarised, light settings) on 4 vCPUs (AMD EPYC), summing to 1.8 min.", "r²SCAN relaxation, 2 runs (10 atoms): 14 s (196 k-points, 7 steps) and 17 s (432 k-points, 5 steps) on 16 vCPUs (AMD EPYC).", "r²SCAN relaxation, 2 runs (10 atoms, 100 k-points): 11 s (2 steps) and 28 s (8 steps) on 4 vCPUs (AMD EPYC).", "r²SCAN single point with band energies (10 atoms, 256 k-points, bands at 130 k-points): 17 s on 16 vCPUs (AMD EPYC).", "r²SCAN single point with density of states (10 atoms, 147 k-points, 1,176-point k-mesh for the density of states): 13 s on 16 vCPUs (AMD EPYC).", "r²SCAN+SOC single point with density of states (10 atoms, 147 k-points, 1,176-point k-mesh for the density of states): 43 s on 16 vCPUs (AMD EPYC).", "Together these used 38 vCPU-minutes."]}}